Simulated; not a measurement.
{"formula": "Sc2CrNpO8", "space_group": "Cmmm", "property": "magnetic ground state among collinear orders", "method": {"name": "r²SCAN", "program": "dft", "known_error": "On compounds of Ce, Yb and the actinides in our tests, it told rightly whether a magnet has a net moment or is an antiferromagnet in 29 of 41, and gave moments to 30 of 43 that have no magnetic order."}, "notes": ["The moments are spins alone, and a site's is that within a sphere whose radius is about 0.4 of its atom's shortest bond.", "A label such as O1 counts that element's sites, in the structure's order.", "The values with spin–orbit coupling rest on a further run, with no atom moved and the spins started along c. All the others leave it out. A small change in an actinide's spin doesn't show that the coupling matters little.", "A partly filled 5f shell has several states in r²SCAN, and a calculation can end in one that is up to 0.1 eV per atom above the lowest, with another gap and another ranking of the magnetic orders.", "The moments on neptunium are the spins alone, without the orbital moment, which opposes the spin and is usually as large or larger. The real moments on neptunium, and their order, may be quite different, or they may vanish.", "r²SCAN puts the filled 5f levels of neptunium too high and the empty ones too low, so the real gap may be much wider than r²SCAN's, as it was by 1.5 to 2 eV in our tests of three dioxides."], "caution": "Some of these results are doubtful; see the notes after them.", "values": {"magnetic_order": "antiferromagnetic", "kind_of_order_is_decided_in_this_method": true, "net_moment_μB_per_formula_unit": 0.0, "site_moments_μB": {"Cr": [1.68, -1.68], "Np": [1.07, -1.07], "O1": [0.07, -0.07], "O2": [0.04, -0.04], "O3": [0.04, -0.04]}, "with_spin_orbit": {"sizes_of_spin_moments_μB": {"Cr": 1.68, "Np": 0.99}}, "without_it_on_the_same_k_points": {"sizes_of_spin_moments_μB": {"Cr": 1.68, "Np": 1.07}}, "list_of_orders": [{"order": "the ground state's order (spins opposed in none of the Cr–Np pairs at 3.17 Å, half of the Cr–Cr pairs at 4.74 Å, all at 6.59 Å and all at 6.80 Å)", "energy_meV_per_magnetic_atom": -1.0}, {"order": "spins opposed in none of the Cr–Np pairs at 3.17 Å, half of the Cr–Cr pairs at 4.74 Å, all at 6.59 Å and none at 6.80 Å", "energy_meV_per_magnetic_atom": -0.9}, {"order": "spins opposed in none of the Cr–Np pairs at 3.17 Å, half of the Cr–Cr pairs at 4.74 Å, none at 6.59 Å and all at 6.80 Å", "energy_meV_per_magnetic_atom": -0.7}, {"order": "parallel spins", "energy_meV_per_magnetic_atom": 0}, {"order": "spins opposed in all of the Cr–Np pairs at 3.17 Å, half of the Cr–Cr pairs at 4.74 Å, all at 6.59 Å and all at 6.80 Å", "energy_meV_per_magnetic_atom": 36}, {"order": "Cr opposed to Np (spins opposed in all of the Cr–Np pairs at 3.17 Å, none of the Cr–Cr pairs at 4.74 Å, none at 6.59 Å and none at 6.80 Å)", "energy_meV_per_magnetic_atom": 36}]}, "structure": {"cell": {"a": 6.595, "b": 6.798, "c": 6.34}, "sites": [["Sc", "4k", 0, 0, 0.2364], ["Cr", "2b", 0.5, 0, 0], ["Np", "2c", 0.5, 0, 0.5], ["O", "4g", 0.2177, 0, 0], ["O", "4h", 0.1956, 0, 0.5], ["O", "8n", 0, 0.3117, 0.2377]], "relaxed_in": "r²SCAN", "starting_structure": "a calculated one from the Alexandria database"}, "ground_state": {"method": "r²SCAN", "program": "dft", "energy_above_hull_meV_per_atom": 70}, "notes_on_the_results": {"notes": ["By their coarse meshes of k-points, the list's energies can be several meV off.", "Spins are parallel out to 3.17 Å, and opposed in half of the Cr–Cr pairs at 4.74 Å and in half of the Np–Np pairs at 4.74 Å. The spins form alternating (110) layers, 4.7 Å apart.", "This is the lowest state found from 12 collinear starts. The list's distances and energies, per Cr or Np atom, are from rougher runs with fewer k-points, on the structure relaxed from parallel spins. With the full k-points, and relaxed only where that promised a gain, this state lies 1.0 meV per Cr or Np atom below parallel spins. Relaxing this order promised next to no gain, so its structure is the one to which the parallel start relaxed. The list leaves out further states, from −0.5 up."]}}